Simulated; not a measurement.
{"formula": "SrLaAuTeSe2", "space_group": "Cmcm", "property": "orbital make-up of the electronic states", "method": {"name": "r²SCAN+rVV10, with Löwdin's projections of the states", "program": "our DFT code", "known_error": "In our tests on 61 crystals, our DFT code and VASP agreed within 0.05 eV on a centre and 1 point on a share nine times in ten, but another choice of orbitals often changes a share by 10 to 60% of itself, and typically moves a centre by 0.1 eV, or by 0.3 for an early metal's d and 0.7 for a metal's p."}, "notes": ["Our DFT code projects the states on free atoms' orbitals, made orthogonal by Löwdin's method, and our own script averages over energy, so counts and shares are approximate.", "A shell's centre is the mean energy of the middle 80% of its filled states, over all its element's atoms, and its marks are the means around their 10% and 90% points. Its count includes its share of the bonds, so a formally empty shell has one too.", "Energies are from the valence-band top, and states are counted down to −12 eV, or −17 for La 5d, Te 5s, Te 5p and Se 4p. A shell may have gaps between its marks, so its centre is a mean and needn't be a level. Weight in a distant band can pull a mark far out, and the centre too.", "The shares of the highest filled and the lowest empty state are means over any states that are degenerate with them. Those within 0.3 eV can differ, since a flatter band nearby can outweigh that state.", "The rest of the states lies in shells that aren't named, such as most elements' outer s, or in no orbital, as between the atoms. Most metals' empty p shells aren't projected on, so their neighbours' counts and shares take in part of that weight.", "The empty d shell of Sr is projected on for the shares, and not for the counts.", "The d shells of Sr and La are wide enough to take in part of the neighbours' states, so their weight in the filled states can be too high.", "The f shell of La is empty in the free atom, so its count is mixed in from other states, and its weight in the filled states depends much on the projection.", "r²SCAN puts the empty f levels of La too low, so their share of the lowest empty states can be too high.", "These states are calculated without spin–orbit coupling, which would split Au 5d, Se 4p and Te 5p.", "The remaining notes are on the crystal's structure and ground state.", "The gap in r²SCAN+rVV10 is typically 20 to 30% too narrow, by our tests."], "structure": {"cell": {"a": 4.269, "b": 14.288, "c": 11.54}, "sites": [["Sr", "4c", 0, 0.2205, 0.25], ["La", "4a", 0, 0, 0], ["Au", "4c", 0, 0.5254, 0.25], ["Te", "4c", 0, 0.8995, 0.25], ["Se", "8f", 0, 0.361, 0.5709]], "relaxed_in": "r²SCAN+rVV10", "starting_structure": "a calculated one from the Open Quantum Materials Database"}, "values": {"filled_shells": {"La 5d": {"electrons_per_atom": 1.9, "centre_eV": null, "lower_mark_eV": null, "upper_mark_eV": -1.2}, "La 4f": {"electrons_per_atom": 0.2, "centre_eV": -1.47, "lower_mark_eV": -3.7, "upper_mark_eV": -0.5}, "Au 5d": {"electrons_per_atom": 9.7, "centre_eV": -4.08, "lower_mark_eV": -4.8, "upper_mark_eV": -1.6}, "Te 5s": {"electrons_per_atom": 1.8, "centre_eV": -11.05, "lower_mark_eV": -11.3, "upper_mark_eV": -8.6}, "Te 5p": {"electrons_per_atom": 4.8, "centre_eV": -2.45, "lower_mark_eV": -4.9, "upper_mark_eV": -0.7}, "Se 4p": {"electrons_per_atom": 4.8, "centre_eV": -2.5, "lower_mark_eV": -4.6, "upper_mark_eV": -1.0}}, "shares_within_0.3_eV_of_the_valence_band_top_percent": {"Te 5p": 51, "Se 4p": 19, "Au 5d": 17, "Sr 4d": 4, "La 4f": 4, "La 5d": 2, "the rest": 2}, "shares_within_0.3_eV_of_the_conduction_band_bottom_percent": {"La 5d": 58, "Sr 4d": 23, "Se 4p": 5, "La 4f": 4, "Au 5d": 2, "Te 5p": 1, "the rest": 8}, "shares_of_the_highest_filled_state_percent": {"Te 5p": 63, "Au 5d": 19, "Se 4p": 9, "La 4f": 4, "Sr 4d": 3, "the rest": 2}, "shares_of_the_lowest_empty_state_percent": {"La 5d": 55, "Sr 4d": 27, "Se 4p": 3, "Au 5d": 3, "La 4f": 1, "Te 5s": 1, "the rest": 10}}, "ground_state": {"method": "r²SCAN+rVV10", "program": "our DFT code", "energy_above_hull_meV_per_atom": 104, "magnetic_order": "none"}, "notes_on_the_results": {"notes": ["Part of La 5d lies far down, among the s bands, which pull its lower mark down to −10.3 eV, and can pull its centre too, which comes out at −3.20 eV, so neither is given as a value."]}, "run_times": {"this_property": ["Our DFT code, r²SCAN+rVV10 single point with density of states, 2 runs (12 atoms, 108 k-points, 980-point k-mesh for the density of states): 44 to 48 s each on 16 vCPUs (AMD EPYC).", "Of these, the runs added for the analysis of the shells (methods run: r²SCAN+rVV10) used 13 vCPU-minutes.", "Of these, the runs added for the analysis of the band edges (methods run: r²SCAN+rVV10) used 12 vCPU-minutes.", "A calculation may also rest on runs that weren't added for it."]}}